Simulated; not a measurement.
{"material": "amorphous SiO₂/largely crystalline HfO₂ with an oxide layer of 50% Ca and 50% La, at 3.6×10¹⁴ cations/cm²", "family": "thinner and thicker dipole layers between amorphous silica and largely crystalline hafnia", "design": {"dopant": "Ca", "codopant": "La", "share": 50, "cations": 4}, "added_cations_1e14_per_cm2": {"Ca": 1.81, "La": 1.81}, "method": "Learned potentials made this structure. NEP89 quenched the two films, and PET-MAD relaxed them, and then, with every mass set to 25 u, melted the middle of the stack at 5000 K, held it at 3200 K for 4.5 ps, cooled it to 1400 K in 9 ps and then to 100 K, and relaxed it. r²SCAN at 500 eV (PAW, Γ point, dipole correction) then relaxed it for up to 12 steps, towards 0.12 eV/Å. Atoms tagged 0 stayed where the potentials put them, and those tagged 2 moved as one body. The undoped stacks' and crystalline oxides' values were calculated beforehand in the DFT code, with the same PAW files. A threshold shift is the vacuum step of a blank, which is the same stack with a layer of HfO₂, less this stack's. The blank's layer has as many cations as this one. What HSE06 adds to the blank is taken from a blank with eight. No cell was tested for whether bonds still join the silica to the hafnia.", "check_against_measurements": "At this dose the method failed its check. With La, Al and Y, mean shifts from the blank were 0.165 V off, where predicting no shift gives 0.166, though the three came out in the measured order. From the stack with no layer, which wasn't the check's zero, they were 0.05 V off. The measured values were interpolated or scaled from other doses, and the other elements and quantities are unchecked at this one. No measured shift was compared for Ca. Measured with La alone, in other stacks: −55 mV for each 10¹⁴/cm² (Suarez-Segovia et al., IEEE Electron Device Letters), and −0.35 V from a cap of unknown dose (Sato et al., VLSI Symposium 2008).", "limits": "There is no silicon channel, gate metal or fixed charge, and the layer was put at the interface by hand. The potentials have no explicit long-range electrostatics. PET-MAD's energies favour large dipoles more than r²SCAN's do, so it probably exaggerates differences between layers. The slab's free faces can set its gap. The melt's height is fixed by an assumed volume for each oxide, which the added thickness mostly repeats.", "note": "This is one small glass. Its step scatters from glass to glass by 0.6 to 1.2 V, depending on the layer, so only the mean of many is a prediction. A state's shares are as the DFT code divides it among the atoms, and another division would give other shares.", "zero_of_the_shifts": "The blank only adds HfO₂ to HfO₂, which should shift nothing, yet its vacuum step lies 0.21 ± 0.05 V from that of the stack with no layer, for an unknown cause. So the zero of these shifts is unsure by about that much, and those from the blank were mostly more negative than the measured ones.", "threshold_shift_of_all_cells_V": {"mean": -0.35, "standard_error": 0.078, "cells": 127, "mean_from_the_stack_with_no_layer": -0.136}, "r2SCAN": {"vacuum_step_hafnia_less_silica_eV": -2.174, "slab_gap_eV": 3.663, "highest_filled_state_shares": {"O": 0.96, "Si": 0.03, "Hf": 0.01, "Ca": 0.0, "La": 0.0}, "lowest_empty_state_shares": {"O": 0.44, "Si": 0.01, "Hf": 0.44, "Ca": 0.01, "La": 0.1}, "threshold_shift_V": 0.295, "largest_force_left_eV_per_angstrom": 0.104, "dopants": {"Ca": {"effective_coordination_number": 5.02, "oxygen_bond_angstrom": 2.331, "share_of_its_oxygens_on_Si": 0.55, "share_of_its_oxygens_on_Hf": 0.55}, "La": {"effective_coordination_number": 3.85, "oxygen_bond_angstrom": 2.37, "share_of_its_oxygens_on_Si": 0.62, "share_of_its_oxygens_on_Hf": 0.5}}, "Si_O_Si_bridges": 38, "oxygens_on_one_Si": 20, "O_O_bonds": 0}, "structure_from_the_learned_potentials": {"cell_angstrom": [10.5, 10.5, 28.0], "elements": "O Si Si O O Si Si O O Si O O O O O O Si Si O O O O O Si O O O O O Si O O Si Si Si O O O O O Si O Si O O Si O Si O O O O O O Si Si Si O Si O Si O O O O O Si Si Si O O O O O Hf O O O O O Hf O Hf O Hf O O O O Hf O O O O O Hf O Hf Hf O Hf O O Hf Hf O O O O Hf O O Hf O O Hf Hf O Hf Hf O Hf Hf O O O Hf O O O O Hf O Hf O O Hf Hf O O O O O O O O O Ca La O La Ca O", "tags": "100010010110110111110011000011111010011100101100100110011100101100100111222212212121221211222221122221211212112212211212111111212112211222111111111111111", "positions_angstrom": [[1.34, 2.961, 11.014], [0.858, 0.258, 6.61], [0.683, 7.931, 6.262], [0.767, 7.976, 7.892], [3.568, 2.803, 14.63], [5.648, 7.048, 6.517], [1.409, 3.101, 6.675], [3.434, 8.112, 12.611], [6.904, 7.275, 5.464], [4.131, 1.315, 11.478], [8.918, 0.712, 13.892], [8.52, 2.298, 8.138], [7.252, 3.383, 17.716], [3.018, 0.356, 12.166], [2.857, 6.079, 7.982], [10.363, 0.432, 11.681], [1.426, 6.023, 13.975], [3.668, 3.386, 16.044], [7.447, 7.247, 14.138], [1.654, 8.888, 10.358], [10.346, 3.455, 6.417], [1.143, 9.414, 5.728], [5.58, 0.46, 11.528], [9.126, 0.125, 10.662], [4.306, 6.373, 5.861], [8.108, 4.556, 6.916], [7.948, 8.412, 7.549], [8.141, 2.042, 5.664], [7.985, 9.749, 11.49], [8.141, 2.919, 9.537], [4.727, 2.856, 17.168], [1.074, 6.017, 10.1], [4.526, 7.343, 11.725], [8.178, 8.204, 5.928], [6.415, 9.68, 11.037], [1.36, 10.481, 8.133], [1.685, 6.778, 5.734], [3.453, 1.752, 10.026], [6.334, 9.655, 9.462], [0.787, 7.387, 13.373], [8.206, 0.493, 6.218], [6.148, 6.028, 7.665], [3.617, 6.479, 15.984], [6.993, 0.261, 7.313], [2.984, 6.391, 14.507], [10.399, 0.877, 13.284], [1.627, 2.932, 8.262], [8.802, 3.104, 6.741], [9.831, 9.736, 9.508], [5.395, 8.51, 7.246], [6.852, 3.969, 9.167], [9.335, 3.819, 10.038], [3.748, 6.751, 10.43], [9.749, 0.4, 6.732], [2.838, 5.842, 6.388], [2.372, 2.951, 9.74], [7.013, 6.076, 13.08], [5.357, 6.213, 12.564], [6.639, 9.308, 7.981], [1.596, 1.596, 6.042], [0.778, 3.624, 12.394], [2.412, 4.269, 6.102], [5.759, 8.329, 11.49], [8.199, 1.537, 10.488], [9.667, 7.594, 5.739], [8.064, 9.692, 5.223], [2.622, 5.87, 9.594], [0.899, 9.18, 8.983], [7.376, 5.182, 8.233], [8.43, 6.086, 9.055], [0.545, 2.356, 13.418], [3.164, 4.355, 9.879], [4.614, 6.556, 20.965], [4.284, 8.306, 22.776], [3.136, 10.056, 22.35], [7.093, 4.806, 22.73], [10.342, 1.179, 19.074], [9.538, 8.309, 22.774], [7.136, 10.06, 20.771], [5.466, 1.23, 19.185], [0.472, 1.306, 21.244], [4.352, 4.957, 16.06], [5.729, 4.805, 21.252], [5.193, 8.505, 19.127], [3.139, 3.056, 22.348], [1.841, 4.812, 22.726], [1.508, 4.648, 18.984], [7.142, 6.55, 20.769], [4.865, 4.717, 19.08], [9.11, 9.946, 18.327], [4.612, 3.056, 20.957], [4.61, 10.059, 20.966], [9.863, 6.56, 20.961], [1.84, 1.306, 22.716], [9.537, 4.812, 22.777], [4.063, 10.281, 18.862], [8.008, 6.206, 11.813], [8.392, 6.556, 22.354], [5.727, 1.308, 21.255], [9.535, 1.302, 22.772], [8.39, 3.057, 22.359], [6.542, 1.673, 15.265], [1.886, 3.06, 20.764], [3.122, 3.43, 19.042], [6.274, 8.371, 17.457], [7.142, 3.057, 20.772], [2.326, 3.492, 16.956], [9.862, 3.06, 20.968], [10.452, 9.592, 16.791], [9.567, 5.657, 10.648], [9.856, 10.056, 20.955], [7.096, 8.306, 22.722], [0.565, 4.815, 17.184], [1.886, 10.053, 20.763], [1.891, 6.556, 20.764], [9.0, 2.79, 18.764], [8.858, 6.699, 18.945], [4.281, 1.311, 22.776], [5.96, 4.797, 17.498], [3.139, 6.555, 22.352], [4.892, 7.352, 16.353], [6.278, 1.43, 17.159], [1.166, 8.176, 17.576], [10.136, 3.051, 17.155], [7.905, 8.482, 18.903], [1.879, 4.762, 12.948], [0.477, 4.81, 21.249], [10.092, 6.661, 17.316], [1.843, 8.308, 22.721], [8.005, 1.068, 18.144], [2.51, 9.546, 17.76], [8.39, 10.056, 22.352], [7.093, 1.31, 22.731], [1.888, 9.234, 12.316], [5.221, 10.174, 17.149], [4.283, 4.802, 22.771], [0.476, 8.31, 21.246], [5.725, 8.308, 21.252], [6.811, 4.56, 13.686], [2.848, 1.51, 18.758], [9.36, 4.77, 19.028], [7.833, 9.383, 16.584], [0.79, 10.139, 13.873], [10.497, 8.319, 19.171], [2.373, 6.61, 17.019], [7.147, 6.365, 17.747], [0.684, 5.318, 15.22], [1.251, 1.189, 17.211], [6.999, 2.299, 13.261], [9.971, 4.517, 12.345], [8.997, 8.822, 14.64], [4.151, 4.401, 13.17], [4.765, 2.61, 12.182]]}, "structure_after_r2SCAN": {"cell_angstrom": [10.5, 10.5, 28.0], "elements": "O Si Si O O Si Si O O Si O O O O O O Si Si O O O O O Si O O O O O Si O O Si Si Si O O O O O Si O Si O O Si O Si O O O O O O Si Si Si O Si O Si O O O O O Si Si Si O O O O O Hf O O O O O Hf O Hf O Hf O O O O Hf O O O O O Hf O Hf Hf O Hf O O Hf Hf O O O O Hf O O Hf O O Hf Hf O Hf Hf O Hf Hf O O O Hf O O O O Hf O Hf O O Hf Hf O O O O O O O O O Ca La O La Ca O", "tags": "100010010110110111110011000011111010011100101100100110011100101100100111222212212121221211222221122221211212112212211212111111212112211222111111111111111", "positions_angstrom": [[1.346, 2.912, 10.987], [0.858, 0.258, 6.61], [0.683, 7.931, 6.262], [0.767, 7.976, 7.892], [3.454, 2.729, 14.503], [5.648, 7.048, 6.517], [1.409, 3.101, 6.675], [3.504, 8.148, 12.598], [6.904, 7.275, 5.464], [4.12, 1.26, 11.46], [8.918, 0.699, 13.873], [8.52, 2.298, 8.138], [7.1, 3.265, 17.613], [2.973, 0.361, 12.165], [2.857, 6.079, 7.982], [10.316, 0.468, 11.646], [1.383, 5.978, 13.867], [3.528, 3.271, 15.932], [7.388, 7.161, 14.152], [1.651, 8.877, 10.358], [10.346, 3.455, 6.417], [1.143, 9.414, 5.728], [5.525, 0.334, 11.571], [9.09, 0.108, 10.639], [4.306, 6.373, 5.861], [8.108, 4.556, 6.916], [7.948, 8.412, 7.549], [8.141, 2.042, 5.664], [7.98, 9.707, 11.501], [8.104, 2.896, 9.536], [4.575, 2.731, 17.061], [1.074, 5.962, 10.089], [4.538, 7.302, 11.709], [8.178, 8.204, 5.928], [6.412, 9.615, 11.027], [1.36, 10.481, 8.133], [1.685, 6.778, 5.734], [3.464, 1.706, 10.002], [6.347, 9.695, 9.456], [0.771, 7.353, 13.252], [8.206, 0.493, 6.218], [6.148, 6.028, 7.665], [3.502, 6.388, 15.923], [6.993, 0.261, 7.313], [2.91, 6.389, 14.436], [10.395, 0.858, 13.249], [1.627, 2.932, 8.262], [8.802, 3.104, 6.741], [9.819, 9.714, 9.506], [5.395, 8.51, 7.246], [6.852, 3.969, 9.167], [9.283, 3.755, 10.138], [3.724, 6.707, 10.445], [9.749, 0.4, 6.732], [2.838, 5.842, 6.388], [2.389, 2.914, 9.722], [6.986, 6.004, 13.071], [5.343, 6.169, 12.57], [6.639, 9.308, 7.981], [1.596, 1.596, 6.042], [0.794, 3.587, 12.36], [2.412, 4.269, 6.102], [5.818, 8.206, 11.387], [8.117, 1.483, 10.454], [9.667, 7.594, 5.739], [8.064, 9.692, 5.223], [2.616, 5.827, 9.586], [0.899, 9.18, 8.983], [7.376, 5.182, 8.233], [8.451, 6.053, 9.06], [0.55, 2.33, 13.398], [3.18, 4.317, 9.871], [4.4, 6.43, 20.88], [4.069, 8.18, 22.69], [2.921, 9.93, 22.265], [6.878, 4.68, 22.644], [10.181, 1.056, 18.981], [9.322, 8.183, 22.688], [6.921, 9.934, 20.685], [5.262, 1.136, 19.101], [0.257, 1.18, 21.158], [4.193, 4.848, 15.989], [5.514, 4.679, 21.166], [5.048, 8.378, 19.046], [2.924, 2.93, 22.262], [1.626, 4.686, 22.641], [1.372, 4.504, 18.855], [6.927, 6.424, 20.683], [4.735, 4.577, 18.996], [8.965, 9.823, 18.243], [4.397, 2.93, 20.872], [4.395, 9.933, 20.88], [9.648, 6.434, 20.875], [1.625, 1.18, 22.631], [9.322, 4.686, 22.691], [3.92, 10.143, 18.763], [7.998, 6.161, 11.825], [8.177, 6.43, 22.268], [5.512, 1.182, 21.169], [9.32, 1.176, 22.686], [8.175, 2.931, 22.273], [6.422, 1.542, 15.194], [1.672, 2.934, 20.678], [2.972, 3.276, 18.95], [6.164, 8.253, 17.39], [6.927, 2.931, 20.686], [2.179, 3.346, 16.831], [9.648, 2.934, 20.882], [10.329, 9.472, 16.706], [9.566, 5.622, 10.655], [9.641, 9.93, 20.87], [6.88, 8.18, 22.636], [0.463, 4.688, 17.038], [1.672, 9.927, 20.677], [1.676, 6.43, 20.678], [8.848, 2.673, 18.65], [8.708, 6.552, 18.848], [4.066, 1.185, 22.69], [5.806, 4.681, 17.406], [2.924, 6.429, 22.266], [4.794, 7.229, 16.294], [6.133, 1.321, 17.079], [1.018, 8.048, 17.485], [9.98, 2.948, 17.047], [7.771, 8.356, 18.838], [1.912, 4.716, 12.888], [0.262, 4.684, 21.163], [9.975, 6.505, 17.26], [1.628, 8.182, 22.635], [7.841, 0.939, 18.077], [2.372, 9.404, 17.677], [8.175, 9.93, 22.267], [6.878, 1.184, 22.645], [1.908, 9.198, 12.304], [5.099, 10.047, 17.074], [4.068, 4.676, 22.685], [0.261, 8.184, 21.16], [5.51, 8.182, 21.166], [6.783, 4.485, 13.663], [2.67, 1.376, 18.655], [9.174, 4.635, 19.014], [7.728, 9.265, 16.518], [0.77, 10.108, 13.827], [10.365, 8.209, 19.08], [2.26, 6.491, 16.958], [7.008, 6.229, 17.678], [0.62, 5.275, 15.106], [1.095, 1.048, 17.092], [6.986, 2.224, 13.216], [10.02, 4.532, 12.366], [8.9, 8.779, 14.546], [4.15, 4.336, 13.094], [4.808, 2.552, 12.122]]}, "run_times": ["melt and quench of 2 cells with the learned potential PET-MAD, 64 runs (153 atoms): 2,078 to 5,791 s each on 4 vCPUs (AMD EPYC, Intel Xeon).", "r²SCAN relaxation, 127 runs (153 atoms): 92 to 796 s each on 16 vCPUs (AMD EPYC, Intel Xeon).", "HSE06 single point, 4 runs (153 atoms): 467 to 1,190 s each on 16 vCPUs (AMD EPYC, Intel Xeon)."]}